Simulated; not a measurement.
{"formula": "HoAu3Al7", "space_group": "R-3c", "property": "plasma frequency and Fermi velocity", "method": {"name": "r²SCAN", "program": "Our DFT code and BoltzTraP2 26.3.1", "known_error": "In our tests on 28 metals, its plasma frequencies missed the measured ones by 13% in the median and were mostly too high, most of all in the magnets Fe and FeSn, at 1.7 and 2.6 times the measured."}, "notes": ["BoltzTraP2 interpolated the bands from 65 irreducible k-points. The sums over the Fermi surface are at 300 K, without spin–orbit coupling. The plasma frequency is Drude's, unscreened. All electrons are taken to have one mean free path λ, which isn't calculated. Correlations that make electrons heavier are left out.", "The remaining notes are on the crystal's structure and ground state.", "Ho is calculated as trivalent, with its 4f electrons held in the core, so their moment and levels are left out. Its PAW file is pslibrary's, regenerated with an added f projector that was set by agreement with VASP.", "The ground state's values with spin–orbit coupling are our DFT code's without it, plus the changes that VASP finds in r²SCAN, since our DFT code can't add it with our PAW files that hold 4f electrons in the core."], "structure": {"cell": {"a": 8.04, "c": 20.932}, "sites": [["Ho", "6b", 0, 0, 0], ["Au", "18e", 0.3255, 0, 0.25], ["Al", "6a", 0, 0, 0.25], ["Al", "36f", 0.01, 0.2052, 0.1371]], "relaxed_in": "r²SCAN", "starting_structure": "a measured one from the Crystallography Open Database"}, "values": {"plasma_frequency_eV": 3.55, "rms_fermi_velocity_1e5_m_per_s": 6.96, "resistivity_times_mean_free_path_1e-16_ohm_m2": 28.6, "lowest_plasma_frequency_eV": 2.13, "highest_plasma_frequency_eV": 4.08, "resistivity_times_mean_free_path_along_best_axis_1e-16_ohm_m2": 22.3, "resistivity_times_mean_free_path_along_worst_axis_1e-16_ohm_m2": 65.2}, "ground_state": {"method": "r²SCAN", "program": "our DFT code", "energy_above_hull_meV_per_atom": 0, "magnetic_order_without_4f_moments": "none"}, "notes_on_the_results": {"notes": ["The plasma frequency is 4.08 eV in the ab plane and 2.13 along c, with a root mean square of 3.55. On their own k-mesh, these sums have 0.18 states per eV and atom at the Fermi level.", "The resistivity times λ is 22.3 × 10⁻¹⁶ Ω m² in the ab plane and 65.2 along c, with a harmonic mean of 28.6."]}, "run_times": {"this_property": ["Our DFT code, r²SCAN single point with band energies, 3 runs (22 atoms, 5×5×5 k-mesh): from 13 s (bands at 32 k-points) to 43 s (bands at 320 k-points) on 16 vCPUs (AMD EPYC), summing to 72 s.", "BoltzTraP2, band interpolation and Boltzmann transport, 2 runs (22 atoms, 5 bands): 3 s (32 irreducible k-points) and 4 s (65 irreducible k-points) on 4 vCPUs (Intel Xeon).", "Together these used 20 vCPU-minutes."]}}